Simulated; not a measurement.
{"formula": "LaAl4Am3O12", "space_group": "C2", "property": "band gap", "method": {"name": "HSE06, without phonons or spin–orbit coupling", "program": "our DFT code", "known_error": "We have no test on such magnets, and in our tests on four magnetic dioxides of actinides HSE06 missed the measured gap by 0.3 eV on average."}, "notes": ["Whether the gap is direct is left open, since the calculated cell is nearly 2 copies of a smaller one, whose bands it folds together.", "With americium this gap may depend on the code: in our one test, of its diiodide, VASP's was 0.4 eV narrower than our DFT code's.", "HSE06 with spin–orbit coupling isn't set up here for magnets.", "Spin–orbit coupling, which is left out, splits a partly filled f shell, and may change this gap markedly.", "The remaining notes are on the crystal's structure and ground state.", "Nearly all the compounds of Am from which the hull is built are copies of like elements' compounds, so a missing competing phase is likelier than usual.", "A partly filled 5f shell has several states in r²SCAN, and a calculation can end in one that is up to 0.1 eV per atom above the lowest, with another gap and another ranking of the magnetic orders. An order of the 5f electrons can distort a crystal far more here than it really does: in our tests it strained a cubic one by 3.5%. In our tests against measurement, r²SCAN bound trivalent americium too weakly, by about 0.8 eV for each Am atom, and tetravalent by 0.4. So it can make americium divalent where it really isn't.", "The ground state's moments on americium are the spins alone, without the orbital moments that spin–orbit coupling brings. In trivalent americium, the usual kind, the orbital moment cancels the spin, so americium may really have no moment.", "r²SCAN puts the filled 5f levels of americium too high and the empty ones too low, so the real gap may be much wider than r²SCAN's, as it was by 1.5 to 2 eV in our tests of three dioxides.", "r²SCAN can choose the wrong magnetic order, or give one to a crystal that really has none."], "caution": "The crystal's structure or ground state is in some doubt; see the notes after the results.", "structure": {"cell": {"a": 9.163, "b": 5.372, "c": 9.154, "beta": 108.86}, "sites": [["La", "2a", 0, 0, 0], ["Al", "4c", 0.1243, 0.9987, 0.3757], ["Al", "4c", 0.1259, 0.4991, 0.8744], ["Am", "2b", 0, 0.5013, 0.5], ["Am", "4c", 0.2498, 0.4947, 0.2518], ["O", "2a", 0, 0.5486, 0], ["O", "2b", 0, 0.0565, 0.5], ["O", "4c", 0.0146, 0.2536, 0.2395], ["O", "4c", 0.0173, 0.7497, 0.7337], ["O", "4c", 0.2331, 0.7459, 0.5143], ["O", "4c", 0.2382, 0.2538, 0.016], ["O", "4c", 0.2475, 0.9414, 0.2495]], "relaxed_in": "r²SCAN", "starting_structure": "a guess, made by putting other elements into another crystal's structure, with its cell estimated from like compounds, by learned potentials and a fit to DFT's volumes"}, "values": {"band_gap_eV": 2.7, "gap_type": null, "least_direct_gap_eV": null, "band_gap_with_spin_orbit_eV": null}, "ground_state": {"method": "r²SCAN", "program": "our DFT code", "energy_above_hull_meV_per_atom": 15, "band_gap_eV": 0.09, "band_gap_with_spin_orbit_eV": 0.0, "magnetic_order": "ferrimagnetic", "kind_of_order_is_decided_in_this_method": false}, "notes_on_the_results": {"notes": ["The remaining notes are on the crystal's structure and ground state.", "The crystal's relaxation began in space group R32 with 20 atoms in the primitive cell, and didn't keep that symmetry.", "The magnetic order is undecided, since the lowest states are too close to rank with confidence."]}, "run_times": {"this_property": ["Our DFT code, HSE06 single point with band energies, 2 runs (20 atoms, 32 k-points, bands at 3 k-points, spin-polarised): 2.0 to 4.2 min each on 16 vCPUs (AMD EPYC).", "Our DFT code, PBEsol+U single point, 2 runs (20 atoms, 15 k-points, spin-polarised): 22 to 39 s each on 4 vCPUs (Intel Xeon).", "Our DFT code, PBEsol+U search for the lowest filling of the orbitals (20 atoms, 15 k-points, spin-polarised, light settings): 1.8 min on 4 vCPUs (Intel Xeon).", "Together these used 1.8 vCPU-hours."]}}